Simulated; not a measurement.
{"material": "amorphous Si₀.₇P₀.₃O₂.₁₅ on monolayer WSe₂", "family": "amorphous insulators on monolayer channels", "design": {"channel": "WSe2", "host": "Si", "guest": "P", "share": 0.3, "nitrogen": 0}, "what": "one cell of amorphous Si₀.₇P₀.₃O₂.₁₅", "formula": "O73P10Si24", "method": "Quenched from the melt with the learned potential PET-MAD, which also gave the vibrations, and relaxed with its cell in r²SCAN (our DFT code). The gap with vibrations is from one snapshot, so its difference from the gap at rest is noisy. A gap is at Γ. It passes over one filled level for every 20 anions, and up to as many empty ones that are spread over fewer than ten atoms. The optical permittivity is from r²SCAN in VASP.", "check_against_measurements": {"summary": "This method failed its check, against 20 barriers for holes by photoemission on MoS₂ and WS₂ of one or more layers. A change of insulator was 1.31 eV off (root mean square), where 0.5 was allowed and predicting no change gives 1.28. The values were 1.0 eV off, and the worst, one each of TiO₂ and ZnO, 2.5 eV. Three changes of channel on silica were 0.95 eV off, against 0.57. Six conduction edges by internal photoemission were from 0.4 eV too low to 1.4 eV too high. These figures are from before hydrogen was tethered to the anions in the melt. The channel's gap, which the barrier for electrons subtracts, is unchecked, as are the density, the permittivity and the bonds.", "properties": {}}, "caveats": ["By our own rule, a cell is partly crystallised if its cations' strongest Bragg peak is over half a perfect crystal's. Glassy ones have 0.15 to 0.4 of it, and some lie between.", "The hybrid's gaps of these glasses can miss those of real films by about 2 eV either way. Silica's is 9.9 eV against a measured 8.9 (Afanas'ev and Stesmans, 2000)."], "quench_ps": 13.8, "partly_crystallised": false, "density_g_cm3": 2.226, "optical_permittivity_zz": 2.151, "gap_ev": {"r2scan": 5.645, "hse06": 6.739, "dielectric_dependent_pbe0": 9.745, "dielectric_dependent_pbe0_with_vibrations": 9.28}, "cations": {"P": {"anions_around": 4.0, "median_bond_angstrom": 1.566}, "Si": {"anions_around": 4.0, "median_bond_angstrom": 1.622}}, "largest_force_left_ev_angstrom": 0.045, "structure_from_learned_potential": {"lattice_angstrom": [[11.743, 0.0, 0.0], [0.0, 11.743, 0.0], [0.0, 0.0, 11.743]], "sites_fractional": [["Si", 0.319, 0.6877, 0.8936], ["P", 0.2231, 0.4636, 0.5239], ["Si", 0.8589, 0.6572, 0.4409], ["O", 0.0423, 0.0923, 0.7135], ["Si", 0.9017, 0.7824, 0.2163], ["O", 0.6994, 0.4561, 0.6089], ["P", 0.2623, 0.1177, 0.3799], ["O", 0.2568, 0.1963, 0.0697], ["O", 0.4292, 0.6192, 0.3622], ["O", 0.0633, 0.5157, 0.8222], ["O", 0.2478, 0.6786, 0.2372], ["Si", 0.0889, 0.8053, 0.8606], ["O", 0.6094, 0.198, 0.3165], ["O", 0.0566, 0.2559, 0.1346], ["O", 0.5716, 0.2791, 0.6237], ["O", 0.6719, 0.9634, 0.7527], ["O", 0.8328, 0.7199, 0.32], ["O", 0.8555, 0.7217, 0.1004], ["P", 0.2576, 0.3213, 0.7213], ["Si", 0.1784, 0.4757, 0.8875], ["P", 0.5725, 0.4048, 0.9758], ["Si", 0.7423, 0.5822, 0.6445], ["O", 0.7521, 0.6532, 0.5258], ["O", 0.5982, 0.7173, 0.9353], ["O", 0.079, 0.9403, 0.8577], ["O", 0.1472, 0.2697, 0.7447], ["O", 0.1008, 0.4184, 0.4922], ["P", 0.0554, 0.2345, 0.2643], ["Si", 0.1184, 0.0681, 0.827], ["O", 0.4194, 0.1407, 0.9294], ["O", 0.5085, 0.8457, 0.6736], ["O", 0.6158, 0.4649, 0.0923], ["O", 0.0483, 0.9173, 0.5933], ["O", 0.2471, 0.5807, 0.947], ["O", 0.2219, 0.7727, 0.8479], ["O", 0.1734, 0.2256, 0.3157], ["Si", 0.4913, 0.1462, 0.2712], ["O", 0.8911, 0.6193, 0.9191], ["Si", 0.455, 0.924, 0.1743], ["Si", 0.909, 0.0093, 0.309], ["O", 0.4658, 0.191, 0.1436], ["O", 0.0886, 0.1526, 0.9325], ["O", 0.4533, 0.4218, 0.2583], ["O", 0.5123, 0.9127, 0.8832], ["Si", 0.6731, 0.1933, 0.5917], ["Si", 0.037, 0.838, 0.4781], ["O", 0.6209, 0.2958, 0.9438], ["O", 0.8275, 0.828, 0.9118], ["O", 0.2359, 0.126, 0.5014], ["O", 0.9021, 0.5242, 0.4227], ["Si", 0.1311, 0.6931, 0.3051], ["O", 0.0351, 0.7517, 0.2272], ["O", 0.4901, 0.4837, 0.6844], ["O", 0.7425, 0.1571, 0.7049], ["O", 0.2544, 0.0597, 0.8019], ["O", 0.8226, 0.0666, 0.8812], ["O", 0.5487, 0.8698, 0.083], ["O", 0.5176, 0.4371, 0.4706], ["O", 0.7858, 0.057, 0.3423], ["O", 0.5793, 0.4987, 0.8839], ["Si", 0.5686, 0.4139, 0.5967], ["O", 0.751, 0.244, 0.4854], ["O", 0.2247, 0.5752, 0.5778], ["Si", 0.1391, 0.2444, 0.0207], ["Si", 0.0198, 0.4631, 0.3876], ["Si", 0.9611, 0.6061, 0.7973], ["O", 0.983, 0.1265, 0.2786], ["O", 0.1448, 0.7746, 0.418], ["O", 0.2772, 0.3624, 0.5955], ["O", 0.3828, 0.1777, 0.3529], ["O", 0.0195, 0.7285, 0.7674], ["O", 0.6443, 0.6374, 0.7244], ["P", 0.5407, 0.9353, 0.7515], ["Si", 0.3839, 0.6835, 0.2481], ["Si", 0.4275, 0.4821, 0.3805], ["O", 0.9469, 0.1008, 0.5221], ["O", 0.4777, 0.0527, 0.7345], ["O", 0.4398, 0.6104, 0.1436], ["O", 0.2958, 0.4476, 0.413], ["O", 0.3677, 0.9964, 0.0946], ["O", 0.275, 0.43, 0.7962], ["O", 0.9958, 0.3432, 0.3142], ["O", 0.8646, 0.9809, 0.6822], ["O", 0.4154, 0.8152, 0.2457], ["O", 0.979, 0.9248, 0.3898], ["Si", 0.3765, 0.1305, 0.0585], ["P", 0.5208, 0.8077, 0.9696], ["P", 0.8916, 0.7424, 0.9742], ["Si", 0.3767, 0.121, 0.8016], ["O", 0.415, 0.6449, 0.8057], ["O", 0.8684, 0.5705, 0.7028], ["O", 0.9538, 0.7324, 0.5066], ["O", 0.3644, 0.2453, 0.7396], ["O", 0.632, 0.0833, 0.5145], ["O", 0.5138, 0.0094, 0.2632], ["Si", 0.4828, 0.4803, 0.1378], ["P", 0.7791, 0.0452, 0.7683], ["O", 0.392, 0.7687, 0.9835], ["O", 0.4408, 0.4106, 0.022], ["P", 0.9768, 0.0298, 0.6197], ["O", 0.1492, 0.3743, 0.9759], ["Si", 0.532, 0.577, 0.7792], ["Si", 0.6992, 0.1416, 0.4044], ["O", 0.0918, 0.5606, 0.3243], ["O", 0.8844, 0.9198, 0.2047], ["O", 0.0264, 0.7675, 0.9816], ["O", 0.2443, 0.0183, 0.3055]]}, "structure_after_r2scan": {"lattice_angstrom": [[11.442, 0.193, 0.079], [0.193, 11.573, -0.064], [0.079, -0.064, 12.125]], "sites_fractional": [["Si", 0.3176, 0.6922, 0.9003], ["P", 0.2249, 0.4556, 0.5226], ["Si", 0.8549, 0.6609, 0.4425], ["O", 0.053, 0.0883, 0.707], ["Si", 0.8952, 0.7723, 0.2186], ["O", 0.7067, 0.4564, 0.6099], ["P", 0.2588, 0.1222, 0.3718], ["O", 0.2465, 0.1942, 0.066], ["O", 0.4288, 0.6196, 0.3621], ["O", 0.06, 0.5271, 0.8299], ["O", 0.252, 0.6674, 0.2289], ["Si", 0.0797, 0.815, 0.8694], ["O", 0.6093, 0.2018, 0.3121], ["O", 0.0436, 0.2647, 0.1297], ["O", 0.5691, 0.2819, 0.6207], ["O", 0.6826, 0.9548, 0.7602], ["O", 0.8236, 0.7177, 0.3227], ["O", 0.8492, 0.7139, 0.1047], ["P", 0.2567, 0.3245, 0.7238], ["Si", 0.1771, 0.4821, 0.891], ["P", 0.5679, 0.3974, 0.9715], ["Si", 0.7446, 0.5851, 0.6458], ["O", 0.7494, 0.6584, 0.5316], ["O", 0.6052, 0.7047, 0.9443], ["O", 0.0679, 0.9516, 0.8665], ["O", 0.1426, 0.2761, 0.7453], ["O", 0.1053, 0.4042, 0.4856], ["P", 0.0505, 0.2353, 0.2536], ["Si", 0.1125, 0.0755, 0.828], ["O", 0.4199, 0.1413, 0.9354], ["O", 0.5152, 0.8384, 0.6886], ["O", 0.625, 0.4542, 0.0802], ["O", 0.0617, 0.915, 0.5818], ["O", 0.2477, 0.584, 0.9516], ["O", 0.2171, 0.7806, 0.8591], ["O", 0.1747, 0.2259, 0.2945], ["Si", 0.4906, 0.1487, 0.2674], ["O", 0.874, 0.6348, 0.9145], ["Si", 0.4551, 0.923, 0.1752], ["Si", 0.9133, 0.0059, 0.3024], ["O", 0.4592, 0.1941, 0.1452], ["O", 0.0766, 0.1667, 0.9268], ["O", 0.4684, 0.4216, 0.2592], ["O", 0.5222, 0.9071, 0.892], ["Si", 0.6703, 0.1894, 0.5845], ["Si", 0.0445, 0.8375, 0.4687], ["O", 0.6129, 0.284, 0.9369], ["O", 0.8082, 0.8481, 0.9417], ["O", 0.2185, 0.1395, 0.4858], ["O", 0.9037, 0.526, 0.4262], ["Si", 0.1344, 0.68, 0.301], ["O", 0.0311, 0.7351, 0.2284], ["O", 0.4888, 0.4896, 0.6777], ["O", 0.7381, 0.1474, 0.6931], ["O", 0.2539, 0.0615, 0.8117], ["O", 0.8341, 0.0777, 0.8656], ["O", 0.5525, 0.863, 0.087], ["O", 0.5321, 0.4424, 0.4677], ["O", 0.7885, 0.0559, 0.3424], ["O", 0.567, 0.4886, 0.8793], ["Si", 0.5733, 0.4177, 0.5928], ["O", 0.7481, 0.2436, 0.4823], ["O", 0.214, 0.5709, 0.5713], ["Si", 0.1292, 0.2512, 0.0179], ["Si", 0.0215, 0.4563, 0.3881], ["Si", 0.9547, 0.6184, 0.801], ["O", 0.984, 0.1233, 0.2661], ["O", 0.1514, 0.7637, 0.409], ["O", 0.2813, 0.3601, 0.601], ["O", 0.3822, 0.1816, 0.352], ["O", 0.011, 0.7428, 0.7753], ["O", 0.6455, 0.6348, 0.7316], ["P", 0.5485, 0.9284, 0.7642], ["Si", 0.3892, 0.6823, 0.2484], ["Si", 0.4368, 0.4809, 0.3798], ["O", 0.9457, 0.1015, 0.5271], ["O", 0.4836, 0.0488, 0.7475], ["O", 0.4596, 0.6121, 0.1496], ["O", 0.3074, 0.4381, 0.419], ["O", 0.3671, 0.9963, 0.0959], ["O", 0.2737, 0.4345, 0.7971], ["O", 0.987, 0.3404, 0.3135], ["O", 0.8753, 0.9725, 0.6802], ["O", 0.4127, 0.8168, 0.2467], ["O", 0.9916, 0.9293, 0.3829], ["Si", 0.3734, 0.1312, 0.0602], ["P", 0.527, 0.801, 0.9764], ["P", 0.8778, 0.7513, 0.9834], ["Si", 0.3783, 0.1215, 0.8118], ["O", 0.4122, 0.6496, 0.8086], ["O", 0.873, 0.5781, 0.7021], ["O", 0.9514, 0.7404, 0.4983], ["O", 0.3655, 0.2444, 0.747], ["O", 0.626, 0.0836, 0.5051], ["O", 0.518, 0.0102, 0.2574], ["Si", 0.4945, 0.4767, 0.1394], ["P", 0.786, 0.0428, 0.7615], ["O", 0.3937, 0.7679, 0.9886], ["O", 0.4383, 0.4111, 0.03], ["P", 0.9853, 0.0272, 0.6161], ["O", 0.1462, 0.3815, 0.9766], ["Si", 0.5291, 0.5738, 0.7782], ["Si", 0.6967, 0.1434, 0.4007], ["O", 0.1001, 0.5464, 0.3233], ["O", 0.8843, 0.9123, 0.2061], ["O", 0.0161, 0.7732, 0.9853], ["O", 0.2525, 0.0158, 0.3046]]}, "run_times": ["r²SCAN and HSE06 on the channel in our DFT code, 2 runs (3 to 12 atoms): 24 to 45 s each on 16 vCPUs (AMD EPYC, Intel Xeon).", "melt, quench and vibrations of the glass with PET-MAD, 6 runs (107 atoms): 1,689 to 2,292 s each on 4 vCPUs (AMD EPYC).", "r²SCAN relaxation of the glass in our DFT code, 6 runs (107 atoms): 137 to 376 s each on 16 vCPUs (AMD EPYC).", "levels of the glass in our DFT code, once with HSE06 and twice with dielectric-dependent PBE0, 6 runs (107 atoms): 205 to 397 s each on 16 vCPUs (AMD EPYC, Intel Xeon).", "melt and quench of the film with PET-MAD, 16 runs (138 atoms): 915 to 2,946 s each on 4 vCPUs (AMD EPYC, Intel Xeon).", "relaxation of the sheet on the film with PET-MAD and D3, 16 runs (174 atoms): 350 to 771 s each on 4 vCPUs (AMD EPYC).", "r²SCAN+rVV10 relaxation of the stack in our DFT code, 16 runs (174 atoms): 78 to 376 s each on 16 vCPUs (AMD EPYC, Intel Xeon)."]}